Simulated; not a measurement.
{"formula": "NaMgFe(SO4)3", "space_group": "R-3", "property": "relaxed structure and formation energy", "method": {"name": "r²SCAN+U (U = 2.5 eV on Fe)", "program": "dft", "known_error": "On oxides and halides with a U in our tests, it missed measured formation enthalpies by 0.03 eV per atom and volumes by 1% on average. Its competing phases and elements may have used any of our builds. Put on one zero, their energies agreed within 0.13 meV per atom in nine of ten, but about one magnetic run in fifty ended in another state."}, "notes": ["A learned potential took the relaxation's first steps, and DFT finished it. No distortion of lower symmetry was looked for, except any that an order of spins or orbitals brings, so the crystal may be unstable against one.", "The hull is built from a list of measured and predicted phases of these elements, in the same method. Most of those were relaxed by a learned potential and then loosely by DFT, which in a few left the potential's cell as it was.", "The energies of the metals with a U, and of O₂, F₂ and Cl₂, each have a shift that is fitted to measured formation enthalpies.", "A label such as Na1 counts that element's sites, in the structure's order.", "Our list of phases has no other structure of this formula, so none was compared.", "The relaxed crystal is itself among the listed phases, one from the Materials Project.", "In our tests on oxides, the gap in r²SCAN with a U missed measured ones by 0.5 eV on average, and was about as often too wide as too narrow.", "r²SCAN+U can choose the wrong magnetic order, or give one to a crystal that really has none."], "values": {"formation_energy_eV_per_atom": -1.915, "energy_above_hull_meV_per_atom": 0, "band_gap_eV": 2.39, "gap_is_direct": true, "least_direct_gap_eV": 2.39, "density_g_per_cm3": 2.81, "volume_Å3_per_atom": 12.83, "magnetic_order": "antiferromagnetic", "kind_of_order_is_decided_in_this_method": true, "net_moment_μB_per_formula_unit": 0.0, "dimensions_of_bonding": 3, "is_polar": false, "nearest_neighbours_Å": {"S–O": 1.45, "Fe–O": 1.96, "Mg–O": 2.02, "Na–O": 2.41}, "neighbours": {"Na1 and Na2": "6 O at 2.41 to 2.43 Å", "Mg": "6 O (3 at 2.02 and 3 at 2.08 Å) [MgO₆ octahedron, angles 82 to 94°]", "Fe": "6 O (3 at 1.96 and 3 at 2.04 Å) [FeO₆ octahedron, angles 82 to 96°]", "S": "4 O at 1.45 to 1.49 Å", "O1": "1 S at 1.45 Å and 1 Mg at 2.02 Å", "O2": "1 S at 1.46 Å, 1 Mg at 2.08 Å and 1 Na at 2.41 Å", "O3": "1 S at 1.49 Å, 1 Fe at 2.04 Å (S–O–Fe 141°) and 1 Na at 2.43 Å", "O4": "1 S at 1.48 Å and 1 Fe at 1.96 Å (S–O–Fe 154°)"}, "shortest_distances_of_other_pairs_Å": {"Na–Mg": 3.18, "Na–Fe": 3.22}, "lowest_mixture_of_other_formulas": [{"formula": "NaFe(SO4)2", "space_group": "C2/m", "share_of_atoms": 0.667, "formation_energy_eV_per_atom": -1.749, "structure_is_from": "the Materials Project"}, {"formula": "MgSO4", "space_group": "Cmcm", "share_of_atoms": 0.333, "formation_energy_eV_per_atom": -2.221, "structure_is_from": "the Materials Project"}], "energy_above_that_mixture_meV_per_atom": -8}, "structure": {"cell": {"a": 8.557, "c": 21.843}, "sites": [["Na", "3a", 0, 0, 0], ["Na", "3b", 0, 0, 0.5], ["Mg", "6c", 0, 0, 0.1456], ["Fe", "6c", 0, 0, 0.3524], ["S", "18f", -0.0012, 0.2934, 0.7498], ["O", "18f", 0.0194, 0.8109, 0.1955], ["O", "18f", 0.0262, 0.83, 0.9164], ["O", "18f", 0.015, 0.1869, 0.4136], ["O", "18f", 0.0037, 0.1993, 0.6933]], "relaxed_in": "r²SCAN+U (U = 2.5 eV on Fe)", "before_relaxation": {"source": "a calculated one from the Materials Project", "space_group": "R-3", "cell": {"a": 8.62, "c": 22.348}, "sites": [["Na", "3a", 0, 0, 0], ["Na", "3b", 0, 0, 0.5], ["Mg", "6c", 0, 0, 0.1479], ["Fe", "6c", 0, 0, 0.3515], ["S", "18f", 0.0065, 0.2976, 0.749], ["O", "18f", 0.0091, 0.8054, 0.1971], ["O", "18f", 0.0153, 0.8282, 0.9151], ["O", "18f", 0.0259, 0.1968, 0.4106], ["O", "18f", 0.0295, 0.2117, 0.6939]]}}, "notes_on_the_results": {"notes": ["Through its 6 O, Na1 shares faces with 2 Mg, and corners with 6 S. Through its 6 O, Na2 shares faces with 2 Fe, and corners with 6 S. Through its 6 O, Mg shares a face with 1 Na, and corners with 6 S. Through its 6 O, Fe shares a face with 1 Na, and corners with 6 S. Through its 4 O, S shares corners with 2 Na, 2 Mg and 2 Fe.", "Without a learned potential's first steps, DFT ends in a similar structure, which isn't clearly lower.", "The formation energy is relative to bcc Na, hcp Mg, Fe's fitted energy, orthorhombic S₈ and O₂'s fitted energy.", "Occupations of the d shells' natural orbitals, out of 1 for each spin, with U = 2.5 eV on Fe: Fe, majority 0.99 × 5 and minority 0.20 × 2, 0.11 × 2, 0.08.", "The band gap is direct, at Γ. The conduction bands are as low at the zone-boundary point k = (0, 0, 1.5), to within 0.01 eV. Here k is in the reciprocal axes of the conventional cell."]}, "run_times": {"relaxation_and_ground_state": ["The learned potential PET-OMat, first guess at the structure, which DFT may not use (36 atoms): 10 s on 4 vCPUs (Intel Xeon).", "r²SCAN+U single point, 22 runs (spin-polarised): from 8 s (36 atoms, 3×3×3 k-mesh) to 69 s (36 atoms, 98 k-points) on 16 vCPUs (Intel Xeon), summing to 7.7 min.", "r²SCAN+U single point, 4 runs (36 atoms, 16 k-points, spin-polarised, light settings): 19 to 25 s each on 4 vCPUs (Intel Xeon), summing to 88 s.", "r²SCAN+U relaxation, 3 runs (36 atoms, spin-polarised): from 16 s (3×3×3 k-mesh, 3 steps) to 26 s (16 k-points, 6 steps) on 16 vCPUs (Intel Xeon), summing to 64 s.", "r²SCAN+U single point, 2 runs (36 atoms, 16 k-points, light settings): 22 to 24 s each on 4 vCPUs (Intel Xeon).", "r²SCAN+U single point with band energies, 2 runs (36 atoms, 98 k-points, spin-polarised): 62 s (bands at 13 k-points) and 2.1 min (bands at 43 k-points) on 16 vCPUs (Intel Xeon).", "Together these used 3.3 vCPU-hours."]}}